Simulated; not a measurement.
{"formula": "RaGdAgS3", "space_group": "C2/m", "property": "relaxed structure and formation energy", "method": {"name": "r²SCAN+rVV10", "program": "dft", "known_error": "On compounds with a large volume per atom in our tests, it missed measured formation enthalpies by 0.06 eV per atom and volumes by 1.7% on average."}, "notes": ["DFT took every step of the relaxation. No distortion of lower symmetry was looked for, except any that an order of spins or orbitals brings, so the crystal may be unstable against one.", "The hull is built from a list of measured and predicted phases of these elements, in the same method. Most of those were relaxed by a learned potential and then loosely by DFT, which in a few left the potential's cell as it was.", "In our tests the cohesive energies of 22 transition metals missed by 0.4 eV per atom on average, and a compound carries its elements' errors in proportion.", "A label such as S1 counts that element's sites, in the structure's order.", "Our list of phases has no other structure of this formula, so none was compared.", "Nearly all the compounds of Ra from which the hull is built are copies of like elements' compounds, so a missing competing phase is likelier than usual.", "Radium has no stable isotope, so this crystal is radioactive.", "The gap in r²SCAN+rVV10 is typically 20 to 30% too narrow, by our tests.", "r²SCAN+rVV10 can choose the wrong magnetic order, or give one to a crystal that really has none."], "structure": {"cell": {"a": 17.692, "b": 4.117, "c": 8.652, "beta": 102.72}, "sites": [["Ag", "4i", 0.0182, 0, 0.7084], ["Ra", "4i", 0.3638, 0, 0.9299], ["Gd", "4i", 0.3374, 0, 0.4212], ["S", "2a", 0, 0, 0], ["S", "2d", 0, 0.5, 0.5], ["S", "4i", 0.1748, 0, 0.3702], ["S", "4i", 0.174, 0, 0.7977]], "relaxed_in": "r²SCAN+rVV10", "before_relaxation": {"source": "a guess, made by putting other elements into another crystal's structure, with its cell estimated from like compounds, by learned potentials and a fit to DFT's volumes", "space_group": "C2/m", "cell": {"a": 17.746, "b": 4.141, "c": 8.733, "beta": 103.1}, "sites": [["Ag", "4i", 0.0191, 0, 0.7105], ["Ra", "4i", 0.3653, 0, 0.9296], ["Gd", "4i", 0.3364, 0, 0.4173], ["S", "2a", 0, 0, 0], ["S", "2d", 0, 0.5, 0.5], ["S", "4i", 0.1735, 0, 0.3678], ["S", "4i", 0.1766, 0, 0.8066]]}}, "values": {"formation_energy_eV_per_atom": -1.829, "energy_above_hull_meV_per_atom": 16, "cohesive_energy_eV_per_atom": 4.89, "band_gap_eV": 1.4, "gap_is_direct": false, "least_direct_gap_eV": 1.43, "density_g_per_cm3": 6.35, "volume_Å3_per_atom": 25.61, "magnetic_order": "antiferromagnetic", "kind_of_order_is_decided_in_this_method": true, "net_moment_μB_per_formula_unit": 0.0, "dimensions_of_bonding": 3, "is_polar": false, "nearest_neighbours_Å": {"Ag–S": 2.61, "Gd–S": 2.77, "Ra–S": 3.13}, "neighbours": {"Ag": "5 S (4 at 2.61 to 2.71 and 1 at 3.33 Å) [distorted AgS₅ trigonal bipyramid]", "Ra": "7 S at 3.13 to 3.31 Å", "Gd": "6 S (2 at 2.77, 2 at 2.78 and 2 at 2.81 Å) [GdS₆ octahedron, angles 83 to 96°]", "S1": "2 Ag at 2.61 Å (180° apart) and 4 Ra at 3.13 Å", "S2": "4 Ag at 2.71 Å and 2 Gd at 2.81 Å", "S3": "3 Gd (2 at 2.78 and 1 at 2.81 Å), 2 Ra at 3.27 Å and 1 Ag at 3.33 Å", "S4": "1 Ag at 2.69 Å, 2 Gd at 2.77 Å and 3 Ra (1 at 3.30 and 2 at 3.31 Å)"}, "shortest_distances_of_other_pairs_Å": {"Ag–Ag": 3.52, "Ag–Gd": 3.64, "Ag–Ra": 3.94}, "lowest_mixture_of_other_formulas": [{"formula": "RaGd2S4", "space_group": "Pnma", "share_of_atoms": 0.467, "formation_energy_eV_per_atom": -2.422, "structure_is_by_analogy": true}, {"formula": "Ra2GdAg5S6", "space_group": "C2/m", "share_of_atoms": 0.467, "formation_energy_eV_per_atom": -1.205, "structure_is_by_analogy": true}, {"formula": "RaS", "space_group": "Fm-3m", "share_of_atoms": 0.067, "formation_energy_eV_per_atom": -2.289, "structure_is_by_analogy": true}], "energy_above_that_mixture_meV_per_atom": 16}, "notes_on_the_results": {"notes": ["Through its 5 S, Ag shares edges with 1 Ag, 4 Ra and 4 Gd, and corners with 5 Ag (Ag–S–Ag 99 to 180°), 1 Ra and 1 Gd. Through its 7 S, Ra shares faces with 2 Ra, edges with 4 Ag, 3 Ra and 4 Gd, and corners with 1 Ag, 2 Ra and 4 Gd. Through its 6 S, Gd shares edges with 4 Ag, 4 Ra and 4 Gd, and corners with 1 Ag, 4 Ra and 1 Gd (Gd–S–Gd 180°).", "The formation energy is relative to fcc Ag, bcc Ra, ferromagnetic hcp Gd and orthorhombic S₈.", "The relaxed crystal is itself among the listed phases, one built by analogy with a form of BaTbAgS₃.", "The band gap is indirect, from Γ to the zone-boundary point k = (1, 0, 0). The least direct gap lies at the zone-boundary point k = (1, 0, 0). Here k is in the reciprocal axes of the conventional cell.", "Its bands and formation energy have no values with spin–orbit coupling, since the run with it ended with other moments than the run without, which may or may not be the coupling's doing. In r²SCAN+rVV10 their gaps are 0.31 eV with it and 1.39 eV without it, on their own k-mesh."]}, "run_times": {"relaxation_and_ground_state": ["r²SCAN+rVV10 single point, 3 runs (12 atoms, 36 k-points, spin-polarised): from 3.5 min to 4.5 min (both of those: light settings) on 4 vCPUs (Intel Xeon), summing to 12 min.", "r²SCAN+rVV10 single point, 12 runs (spin-polarised): from 42 s (24 atoms, 18 k-points, light settings) to 21 min (12 atoms, 162 k-points) on 16 vCPUs (Intel Xeon), summing to 49 min.", "r²SCAN+rVV10 relaxation (12 atoms, 36 k-points, spin-polarised, 7 steps): 3.5 min on 16 vCPUs (Intel Xeon).", "r²SCAN+rVV10 single point, with its SCF unconverged (24 atoms, 24 k-points, spin-polarised, light settings): 4.9 min on 16 vCPUs (Intel Xeon).", "r²SCAN+rVV10 single point with band energies, 3 runs (12 atoms, spin-polarised): from 76 s (25 k-points, bands at 11 k-points) to 5.3 min (162 k-points, bands at 65 k-points) on 16 vCPUs (Intel Xeon), summing to 11 min.", "r²SCAN+rVV10+SOC single point with band energies, 2 runs (12 atoms, 25 k-points): 33 min (bands at 11 k-points) and 48 min (with a search for the band edges over many further k-points) on 16 vCPUs (Intel Xeon).", "Together these used 41 vCPU-hours."]}}